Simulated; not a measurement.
{"formula": "CsRbCdBr4", "space_group": "Ama2", "property": "refractive index and optical absorption", "method": {"name": "r²SCAN+rVV10 by independent particles, moved to HSE06's gap, without excitons, local fields, phonons or spin–orbit coupling", "program": "dft", "known_error": "In our tests on 54 crystals with direct gaps over 1.2 eV, it missed the refractive index measured below the gap by 3% on average, while Abbe numbers were about a quarter too high, and absorption near the edge was often only half the measured."}, "notes": ["The onsets rest on HSE06's gap, which is too narrow in such halides, and leave out excitons, which lower a real edge and so take back part of that error. In our tests on five, that gap lay from 1.5 eV under the measured edge of absorption to 0.3 above it.", "The remaining notes are on the crystal's structure and ground state.", "The gap of a halide in r²SCAN+rVV10 is typically 25 to 35% too narrow, by our tests."], "caution": "Some of these results are doubtful; see the notes after them.", "structure": {"cell": {"a": 11.182, "b": 11.301, "c": 8.562}, "sites": [["Cs", "4b", 0.25, 0.2025, 0], ["Rb", "4a", 0, 0, 0.4424], ["Cd", "4b", 0.25, 0.2741, 0.4907], ["Br", "4b", 0.25, 0.0667, 0.6322], ["Br", "4b", 0.25, 0.4348, 0.7107], ["Br", "8c", 0.0562, 0.2875, 0.3211]], "relaxed_in": "r²SCAN+rVV10", "starting_structure": "a calculated one, made by putting other elements into a structure from the Materials Project or the Crystallography Open Database and relaxing it with the learned potential PET-OMat"}, "values": {"refractive_index_at_long_wavelengths": 1.71, "electronic_permittivity": 2.94, "refractive_index_at_589_nm": 1.75, "refractive_index_at_589_nm_by_polarisation": {"along a": 1.75, "along b": 1.74, "along c": 1.75}, "birefringence_at_long_wavelengths": 0.014, "birefringence_at_589_nm": 0.015, "abbe_number": 30, "onset_of_direct_absorption_at_1_per_μm_eV": 4.75, "onset_above_band_gap_eV": 0.01, "onset_of_direct_absorption_at_10_per_μm_eV": 5.16, "direct_absorption_at_589_nm_per_μm": 0, "efficiency_of_an_ideal_solar_cell_0.5_μm_thick_by_direct_absorption_percent": 0.0}, "ground_state": {"method": "r²SCAN+rVV10", "program": "dft", "energy_above_hull_meV_per_atom": 39, "magnetic_order": "none"}, "notes_on_the_results": {"notes": ["Every transition is moved up by 0.70 eV, which makes the least direct gap 4.75 eV, as in HSE06. That is also its band gap.", "The transition across r²SCAN+rVV10's least direct gap, at Γ, is allowed: its Kane energy 2|p|²/m is 6.25 eV, as a mean over polarisations (6.5 along a, 5.8 along b and 6.5 along c). That is summed over the 3 transitions within about 0.03 eV of the lowest.", "The polarisations' onsets lie close together: their spread, from where one reaches 1 per μm to where all do, is 0.01 eV.", "Up to 12 eV, the mean ε₂, smoothed by 0.1 eV, has peaks of 2.5 at 5.8 eV, 4.3 at 8.4 eV and 3.6 at 10.1 eV.", "Spin–orbit coupling, which is left out, narrows the least direct gap by 0.18 eV, and may move the onsets by as much."]}, "run_times": {"this_property": ["HSE06 single point with band energies (14 atoms, 16 k-points, bands at 3 k-points): 48 s on 16 vCPUs (Intel Xeon).", "r²SCAN+rVV10 single point with independent-particle optics (14 atoms, 32 k-points, 157 bands, k·p interpolation between the k-points): 87 s on 4 vCPUs (AMD EPYC).", "r²SCAN+rVV10 single point with independent-particle optics (14 atoms, 32 k-points, 1 k-point for the optics, 42 empty bands): 89 s on 4 vCPUs (Intel Xeon).", "Together these used 25 vCPU-minutes."]}}